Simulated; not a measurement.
{"material": "amorphous Ti₇₇Hf₂₃ oxide", "nominal_atomic_percent": {"Hf": 7.67, "O": 66.67, "Ti": 25.67}, "how_its_cells_were_made": "The learned potential PET-MAD-S 1.6 cooled 6 melts of about 102 atoms (starting temperature 2900 to 3300 K) at 65 to 73 K/ps, with its pressure corrected to DFT's, to 45% of their starting temperature, and then to 300 K in a few ps. VASP, in r²SCAN+rVV10 without spin, then relaxed each glass's atoms and volume at 0 K. Springs kept the hot anions from pairing. So fast a quench leaves more disorder than a real glass has, and the composition may really crystallise or unmix.", "cell": "Number 6 of 6. One cell's values scatter about the glass's.", "atoms_in_the_cell": {"Hf": 8, "O": 68, "Ti": 26}, "structure": {"method": "A learned potential's quench, last relaxed in r²SCAN+rVV10 by our DFT code.", "cubic_cell_side_angstrom": 10.47, "positions_angstrom": {"Hf": [[2.39, 1.31, 4.45], [4.1, 10.21, 9.34], [4.54, 9.27, 5.57], [0.21, 0.05, 9.62], [8.1, 0.29, 6.6], [0.72, 2.41, 1.36], [3.04, 4.17, 2.93], [0.86, 4.72, 9.91]], "O": [[4.11, 1.55, 8.52], [1.71, 2.97, 10.21], [5.14, 6.53, 9.59], [8.45, 7.75, 4.11], [7.73, 8.87, 7.33], [0.38, 7.42, 4.31], [10.37, 6.25, 0.62], [2.22, 5.95, 3.69], [0.9, 0.35, 0.98], [7.83, 5.06, 9.99], [9.84, 2.08, 2.88], [7.44, 0.99, 8.65], [4.92, 3.32, 2.65], [5.32, 0.85, 0.49], [3.92, 5.66, 1.67], [0.35, 6.23, 8.42], [9.59, 3.97, 5.39], [2.07, 3.44, 4.67], [5.66, 7.71, 6.15], [8.59, 10.03, 3.0], [3.06, 8.43, 9.72], [9.77, 3.85, 0.77], [3.97, 2.05, 5.7], [0.88, 8.3, 6.85], [8.98, 2.1, 7.0], [2.61, 10.09, 5.83], [6.22, 1.18, 2.95], [3.37, 10.12, 1.4], [0.93, 1.55, 5.91], [1.98, 3.58, 7.51], [7.63, 5.14, 4.88], [2.84, 6.83, 7.06], [7.3, 4.05, 2.22], [4.72, 8.05, 1.65], [5.98, 9.32, 9.48], [4.48, 9.28, 7.61], [5.73, 8.95, 3.75], [9.8, 1.79, 9.8], [0.82, 5.49, 5.77], [8.04, 7.1, 1.37], [9.81, 4.08, 8.55], [9.68, 9.95, 5.46], [10.43, 8.4, 1.99], [1.45, 4.63, 1.74], [7.82, 1.68, 4.86], [7.47, 3.91, 7.67], [3.36, 7.92, 4.53], [8.85, 9.7, 10.45], [6.09, 3.34, 5.13], [8.68, 7.32, 9.17], [6.74, 9.47, 1.51], [1.84, 0.12, 8.4], [6.1, 0.24, 5.91], [9.78, 10.15, 7.81], [4.43, 5.24, 4.2], [0.39, 8.47, 9.49], [5.76, 3.56, 10.29], [2.46, 6.0, 9.8], [4.18, 0.34, 3.93], [9.65, 5.56, 3.03], [2.27, 7.62, 1.84], [9.09, 6.68, 6.65], [4.74, 4.25, 7.82], [1.25, 10.08, 3.59], [6.85, 6.21, 7.87], [7.69, 1.64, 1.02], [6.16, 6.5, 3.1], [2.34, 2.19, 2.58]], "Ti": [[9.57, 8.16, 7.73], [9.39, 7.9, 0.4], [5.05, 10.05, 2.22], [5.93, 4.96, 8.98], [8.68, 5.58, 8.33], [7.14, 8.09, 2.85], [7.87, 3.44, 5.86], [5.99, 2.56, 1.25], [1.07, 10.31, 6.73], [0.83, 6.43, 2.44], [5.65, 1.57, 4.7], [7.12, 0.01, 10.37], [0.91, 3.59, 6.04], [8.56, 2.55, 8.72], [4.17, 6.9, 3.13], [9.44, 5.92, 4.89], [8.59, 5.07, 1.31], [3.7, 2.86, 7.41], [1.74, 9.44, 1.96], [6.12, 7.97, 7.82], [3.82, 7.0, 0.31], [6.14, 4.71, 3.71], [1.92, 6.96, 5.5], [1.85, 7.32, 8.56], [9.89, 9.05, 3.91], [8.26, 1.31, 2.9]]}}, "density": {"method": "The volume that VASP's r²SCAN+rVV10 gave after the learned potential's quench.", "known_error": "It was 4% from the measured density (root mean square) in 45 oxide glasses and dense films.", "g_per_cm3": 5.44}, "thermal_conductivity": {"method": "Calculated by the harmonic theory of Allen and Feldman, in r²SCAN+rVV10 without spin, by our plane-wave PAW DFT code. That relaxed the cell's atoms again at its volume, to 0.003 eV/Å, and found its force constants by perturbation theory, at 500 eV and Γ. They were interpolated to 4×4×4 wavevectors, with the long-ranged forces of the Born charges. A mode's diffusivity sums its couplings to the others by the heat flux, and we gave that sum's delta function a Gaussian's standard deviation of 1.2 meV, which is four spacings of the lower half of the modes. The modes have Bose–Einstein statistics, and the structure is frozen at every temperature. Anharmonicity, the long free paths of sound waves, any electrons' heat and a film's interfaces are left out.", "known_error": "It usually reads low, and it failed its check on films. For about 55 bulk oxide glasses at room temperature, it gave a median 0.8 of the measured value, and 0.65 to 1.1 for eight in ten. About a quarter of those were measured as diffusivities, which we multiplied by our own heat capacities. For 19 oxide and nitride films the median was 0.8 too, but that range was 0.5 to 1.6, and it predicted the changes between one laboratory's films no better than assuming none. In–Zn and In–Ga–Zn oxides read 0.45 to 0.75, and no oxide of Hf or Zr could be checked. Other temperatures are nearly unchecked, and the cold values can be much lower still, as Si₃N₄'s was at 100 K.", "cautions": ["Some of these results are doubtful; see the notes after them."], "at_300_k_w_per_m_k": 1.07, "along_x_y_and_z_at_300_k_w_per_m_k": [1.06, 1.12, 1.03], "by_temperature_w_per_m_k": {"100 K": 0.466, "150 K": 0.691, "200 K": 0.86, "250 K": 0.981, "300 K": 1.07, "400 K": 1.18, "500 K": 1.24, "600 K": 1.27}, "notes_on_the_results": {"cautions": ["In this cell, some interpolated modes away from Γ are imaginary, and are left out.", "In this cell, halving or doubling the Gaussian changes the value at 100 K by 11%."]}}, "dielectric_response": {"method": "Perturbation theory in r²SCAN+rVV10 by our DFT code, on a shifted 2×2×2 mesh, with the ions' part from the harmonic modes at Γ. One soft mode can dominate that part in a cell.", "known_error": "These weren't themselves checked against measurements. In 356 oxide cells both constants were a median 2% above those of a method in VASP, whose static constant erred by about 25% against measured oxides. That one was 1.6 to 1.8 times too high for five of nine films with much La or Zr, and only 0.4 to 0.6 of the four highest measured constants, those of Nb₂O₅, SrTa₂O₆, LaLuO₃ and a bismuth borate.", "electronic_dielectric_constant": 5.49, "static_dielectric_constant": 35.3, "mean_born_charges_e": {"Hf": 5.42, "O": -2.62, "Ti": 5.19}}, "run_times": ["r²SCAN+rVV10 relaxation, perturbation theory with a field and Allen–Feldman sums in our DFT code (102 atoms): 1,103 s on 16 vCPUs (Intel Xeon)."]}